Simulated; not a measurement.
{"formula": "CsCrH3", "space_group": "P6_3/mmc", "property": "plasma frequency and Fermi velocity", "method": {"name": "r²SCAN", "program": "The DFT code and BoltzTraP2 26.3.1", "known_error": "In our tests on 28 metals, its plasma frequencies missed the measured ones by 13% in the median and were mostly too high, most of all in the magnets Fe and FeSn, at 1.7 and 2.6 times the measured."}, "notes": ["These are the figures of the magnetic order that is given, and can change much with that order.", "The remaining notes are on the crystal's structure and ground state.", "A non-collinear magnetic order, of which none was calculated, may be lower.", "r²SCAN can give a metal moments that are too large, or that the real one lacks, and can choose the wrong order.", "r²SCAN puts the magnetic metals Cr, Fe and Co too low in energy beside many of their compounds, so this crystal's energy above the hull may be too high."], "caution": "Some of these results are doubtful; see the notes after them.", "values": {"plasma_frequency_eV": null, "rms_fermi_velocity_1e5_m_per_s": null, "resistivity_times_mean_free_path_1e-16_ohm_m2": null}, "structure": {"cell": {"a": 6.326, "c": 5.309}, "sites": [["Cs", "2c", "1/3", "2/3", 0.25], ["Cr", "2a", 0, 0, 0], ["H", "6h", 0.8787, 0.7574, 0.25]], "relaxed_in": "r²SCAN", "starting_structure": "a calculated one, made by putting other elements into a structure from the Materials Project or the Crystallography Open Database and relaxing it with the learned potential PET-OMat"}, "ground_state": {"method": "r²SCAN", "program": "dft", "energy_above_hull_meV_per_atom": 18, "magnetic_order": "antiferromagnetic", "kind_of_order_is_decided_in_this_method": false}, "notes_on_the_results": {"notes": ["BoltzTraP2 interpolated the bands from 13398 irreducible k-points. The sums over the Fermi surface are at 300 K, without spin–orbit coupling. The plasma frequency is Drude's, unscreened. All electrons are taken to have one mean free path λ, which isn't calculated. Correlations that make electrons heavier are left out. The figures below failed a check, so they are only a guide, and aren't given as values.", "The plasma frequency is 0.20 eV in the ab plane and 1.52 along c, with a root mean square of 0.89. The root-mean-square velocity is 3.09 × 10⁵ m/s. On their own k-mesh, these sums have 0.059 states per eV and atom at the Fermi level.", "The resistivity times λ is 2400 × 10⁻¹⁶ Ω m² in the ab plane and 74.8 along c, with a harmonic mean of 211. A product of over 999 isn't given as a value, since it is only rough, and the k-mesh's noise can make it far too low.", "These figures aren't settled: between the two densest k-meshes that were used, the lowest, the middle and the highest plasma frequency differ by 0.05, 0.06 and 0.13 eV, and their root mean square by 7%.", "A plasma frequency under 0.2 eV may be mostly the k-mesh's noise.", "The remaining notes are on the crystal's structure and ground state.", "The magnetic order is undecided, since the lowest states are too close to rank with confidence.", "The ground state's bands, in r²SCAN, touch or overlap only slightly, and that functional can close a real gap."]}, "run_times": {"this_property": ["r²SCAN single point with band energies, 29 runs (20 atoms, 252 k-points, spin-polarised): from 11 s (bands at 48 k-points) to 2.6 min (bands at 1,116 k-points) on 16 vCPUs, summing to 33 min.", "BoltzTraP2, band interpolation and Boltzmann transport, 5 runs (20 atoms, 8 bands): from 3 s (48 irreducible k-points) to 17 s (1,781 irreducible k-points) on 4 vCPUs (AMD EPYC), summing to 31 s.", "BoltzTraP2, band interpolation and Boltzmann transport, 2 runs (20 atoms, 8 bands): 69 s (4,860 irreducible k-points) and 9.4 min (13,398 irreducible k-points) on 32 vCPUs (AMD EPYC).", "Together these used 14 vCPU-hours."]}}